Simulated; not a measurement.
{"formula": "C4H4KN3O5", "space_group": "P2_1/c", "property": "relaxed structure and formation energy", "method": {"name": "r²SCAN+rVV10", "program": "dft", "known_error": "On molecular and organic crystals with hydrogen in our tests, none with a Hubbard U, it put 14 formation energies 0.1 eV per atom below their measured enthalpies, and made volumes 5% too small, on average. Its competing phases and elements may have used any of our builds. Put on one zero, their energies agreed within 0.13 meV per atom in nine of ten, but about one magnetic run in fifty ended in another state."}, "notes": ["The hull is built from a list of measured and predicted phases of these elements, in the same method. Most of those were relaxed by a learned potential and then loosely by DFT, which in a few left the potential's cell as it was.", "The formation energy leaves out zero-point energy, which matters with so much hydrogen, and in our tests those of compounds rich in N–H bonds lay 0.06 to 0.19 eV per atom below their measured enthalpies.", "An organic compound can lie far above the hull and still keep, since its bonds change only over high barriers.", "The groups are judged by their atoms' distances, and leave out bonds to metals.", "A label such as C1 counts that element's sites, in the structure's order.", "The formation energy is relative to bcc K, graphite, O₂ molecules, N₂ molecules and H₂ molecules.", "Our list of phases has no other structure of this formula, so none was compared.", "The gap in r²SCAN+rVV10 is typically 20 to 30% too narrow, by our tests."], "structure": {"cell": {"a": 6.448, "b": 17.311, "c": 6.489, "beta": 94.77}, "sites": [["K", "4e", 0.1827, 0.0723, 0.1739], ["C", "4e", 0.028, 0.734, 0.6993], ["C", "4e", 0.2387, 0.7492, 0.2991], ["C", "4e", 0.3965, 0.7004, 0.8707], ["C", "4e", 0.416, 0.6154, 0.8799], ["O", "4e", 0.0207, 0.1636, 0.8315], ["O", "4e", 0.0869, 0.21, 0.3521], ["O", "4e", 0.2154, 0.5135, 0.3166], ["O", "4e", 0.2543, 0.5763, 0.8066], ["O", "4e", 0.4216, 0.086, 0.5463], ["N", "4e", 0.3118, 0.6763, 0.3301], ["N", "4e", 0.4455, 0.2464, 0.5596], ["N", "4e", 0.4974, 0.1797, 0.0837], ["H", "4e", 0.1286, 0.6144, 0.7463], ["H", "4e", 0.283, 0.0144, 0.7106], ["H", "4e", 0.2562, 0.5675, 0.3049], ["H", "4e", 0.298, 0.2311, 0.4836]], "relaxed_in": "r²SCAN+rVV10", "before_relaxation": {"source": "a measured one from the Crystallography Open Database", "space_group": "P2_1/c", "cell": {"a": 6.593, "b": 17.391, "c": 6.667, "beta": 96.51}, "sites": [["K", "4e", 0.1869, 0.0719, 0.1862], ["C", "4e", 0.0326, 0.7348, 0.6924], ["C", "4e", 0.2413, 0.7488, 0.2909], ["C", "4e", 0.3956, 0.7015, 0.8619], ["C", "4e", 0.4169, 0.6162, 0.8703], ["O", "4e", 0.0156, 0.1647, 0.8404], ["O", "4e", 0.0836, 0.2113, 0.3571], ["O", "4e", 0.2047, 0.5105, 0.3205], ["O", "4e", 0.2588, 0.5785, 0.7965], ["O", "4e", 0.422, 0.0882, 0.5563], ["N", "4e", 0.3111, 0.6757, 0.3212], ["N", "4e", 0.4488, 0.2472, 0.5695], ["N", "4e", 0.4995, 0.1786, 0.0926], ["H", "4e", 0.0786, 0.637, 0.7068], ["H", "4e", 0.2178, 0.0187, 0.7205], ["H", "4e", 0.2972, 0.5448, 0.3308], ["H", "4e", 0.3313, 0.2309, 0.5173]]}}, "values": {"formation_energy_eV_per_atom": -0.797, "energy_above_hull_meV_per_atom": 163, "cohesive_energy_eV_per_atom": 4.9, "band_gap_eV": 3.91, "gap_is_direct": true, "least_direct_gap_eV": 3.91, "density_g_per_cm3": 1.96, "volume_Å3_per_atom": 10.61, "magnetic_order": "none", "covalent_groups_of_non_metals_per_formula_unit": {"C4H2N3O4": 1, "H2O": 1}, "dimensions_of_bonding": 3, "is_polar": false, "nearest_neighbours_Å": {"O–H": 0.97, "N–H": 1.07, "C–O": 1.23, "N–N": 1.31, "C–N": 1.34, "K–O": 2.74}, "neighbours": {"K": "6 O at 2.74 to 2.85 Å and 1 N at 2.85 Å", "C1 and C4": "2 O at 1.23 to 1.30 Å (124 to 125° apart) and 1 C at 1.48 Å", "C2 and C3": "1 N at 1.34 to 1.36 Å and 2 C at 1.39 to 1.48 Å", "O1": "1 C at 1.27 Å, 1 H at 1.35 Å and 1 K at 2.85 Å", "O2 and O5": "1 C at 1.23 to 1.25 Å and 1 K at 2.74 to 2.77 Å", "O3": "2 H at 0.97 and 0.98 Å (106° apart) and 2 K at 2.77 and 2.78 Å (K–O–K 92°)", "O4": "1 H at 1.09 Å, 1 C at 1.30 Å and 1 K at 2.74 Å", "N1": "1 N at 1.31 Å and 1 C at 1.36 Å (N–N–C 109°)", "N2": "1 H at 1.07 Å, 1 N at 1.33 Å and 1 C at 1.34 Å (N–N–C 111°)", "N3": "2 N at 1.31 and 1.33 Å (108° apart) and 1 K at 2.85 Å", "H1": "2 O at 1.09 and 1.35 Å (178° apart)", "H2": "1 O at 0.97 Å, facing 1 O at 1.91 Å (O–H···O 168°)", "H3": "1 O at 0.98 Å, facing 1 N at 1.92 Å (O–H···N 169°)", "H4": "1 N at 1.07 Å, facing 1 O at 1.59 Å (N–H···O 175°)"}, "lowest_mixture_of_other_formulas": [{"formula": "KHCO3", "space_group": "P-1", "share_of_atoms": 0.353, "formation_energy_eV_per_atom": -1.664, "structure_is_from": "the Materials Project"}, {"formula": "NH4HCO3", "space_group": "Pccn", "share_of_atoms": 0.294, "formation_energy_eV_per_atom": -0.965, "structure_is_from": "the Materials Project"}, {"formula": "N2", "space_group": "P4_2/mnm", "share_of_atoms": 0.118, "formation_energy_eV_per_atom": -0.047, "structure_is_from": "the Materials Project"}, {"formula": "C3H3O3N3", "space_group": "C2/c", "share_of_atoms": 0.118, "formation_energy_eV_per_atom": -0.711, "structure_is_from": "the Materials Project"}, {"formula": "C", "share_of_atoms": 0.118}], "energy_above_that_mixture_meV_per_atom": 163}, "measured": ["The calculation began from the structure of COD 7240403 (Yang et al., CrystEngComm, 2020, doi:10.1039/D0CE00317D).", "Measured: volume 11.17 Å³/atom (298 K, diffraction)."], "notes_on_the_results": {"notes": ["DFT reaches this structure both by itself and after a learned potential has taken the relaxation's first steps. No distortion of lower symmetry was looked for, except any that an order of spins or orbitals brings, so the crystal may be unstable against one.", "No moments survive from a start with parallel spins.", "The band gap is direct, at Γ."]}, "run_times": {"relaxation_and_ground_state": ["The learned potential PET-MAD, first guess at the structure, which DFT may not use (68 atoms): 47 s on 4 vCPUs (AMD EPYC).", "r²SCAN+rVV10 single point, 3 runs (68 atoms): from 21 s (60 k-points) to 22 s (16 k-points, spin-polarised) on 16 vCPUs (AMD EPYC), summing to 65 s.", "r²SCAN+rVV10 relaxation, 2 runs (68 atoms): 37 s (8 k-points, 16 steps) and 48 s (16 k-points, 14 steps) on 16 vCPUs (AMD EPYC).", "r²SCAN+rVV10 single point with band energies, 2 runs (68 atoms, 16 k-points): 24 s (bands at 30 k-points) and 44 s (bands at 63 k-points) on 16 vCPUs (AMD EPYC).", "Together these used 61 vCPU-minutes."]}}